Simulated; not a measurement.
{"formula": "LiInS2", "space_group": "Pna2_1", "property": "band gap", "method": {"name": "HSE06, without phonons or spin–orbit coupling, but for the values that name the coupling", "program": "dft", "known_error": "In our tests on 150 semiconductors to which it gave 1 to 4 eV, HSE06 missed the measured gap by 0.3 eV on average, and was up to about 1 eV too narrow in ionic ones."}, "structure": {"cell": {"a": 6.934, "b": 8.095, "c": 6.527}, "sites": [["Li", "4a", 0.0852, 0.1242, 0], ["In", "4a", 0.0812, 0.6256, 0.0019], ["S", "4a", 0.081, 0.6279, 0.3818], ["S", "4a", 0.083, 0.1231, 0.3751]], "relaxed_in": "r²SCAN", "starting_structure": "a measured one from the Crystallography Open Database"}, "values": {"band_gap_eV": 3.32, "gap_type": "direct", "valence_top_at": "Γ", "conduction_bottom_at": "Γ", "least_direct_gap_eV": 3.32, "band_gap_with_spin_orbit_eV": 3.3}, "measured": ["The measured band gap is 3.72 eV, a direct gap, at 80 K, on a single crystal, taken here to be of the form with space group Pna2_1 (Fossier et al., arXiv:physics/0307082, 2003).", "A measured gap includes the effects of vibrations and of spin–orbit coupling, which usually narrow it, and an optical one is lower again by the exciton's binding. Where the gap is indirect, a value that isn't said to be direct or indirect may be the lowest direct gap.", "Measured: band gap 3.57 eV (orthorhombic wurtzite-type (beta-NaFeO2 type), single crystal, 300 K, optical absorption edge).", "Measured: band gap 3.59 eV (298 K).", "Measured: band gap 3.72 eV (orthorhombic wurtzite-type (beta-NaFeO2 type), single crystal, 80 K, optical absorption edge).", "Measured: band gap 3.57 eV (298 K)."], "ground_state": {"method": "r²SCAN", "program": "dft", "energy_above_hull_meV_per_atom": 0, "band_gap_eV": 2.76, "magnetic_order": "none"}, "notes_on_the_results": {"notes": ["The gap with spin–orbit coupling is HSE06's, less the 0.02 eV that the coupling takes from the gap in r²SCAN on this structure."]}, "run_times": {"this_property": ["HSE06 single point with band energies (16 atoms, 36 k-points, bands at 4 k-points): 50 s on 16 vCPUs (AMD EPYC).", "r²SCAN+SOC single point with band energies (16 atoms, 36 k-points, with a search for the band edges over many further k-points): 73 s on 16 vCPUs (Intel Xeon).", "Together these used 33 vCPU-minutes.", "Of these, the runs added for a study of the band edges with spin–orbit coupling (methods run: r²SCAN+SOC) used 19 vCPU-minutes.", "A calculation may also rest on runs that weren't added for it."]}}